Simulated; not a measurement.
{"formula": "BaSr2O3", "space_group": "P-3m1", "property": "Seebeck coefficient against doping and temperature", "of": {"carriers": "electrons"}, "method": {"name": "Boltzmann equation at a constant relaxation time, on HSE06's bands with spin–orbit coupling, as our own script fitted them to its levels and r²SCAN's", "program": "The DFT code and BoltzTraP2 26.3.1", "known_error": "In our only tests with gaps over 1 eV in r²SCAN, on three oxides and TiCoSb, whose gaps reach 2.2 eV, it fell short of all 14 measured coefficients, typically by a third. Our checks add no k-points between the lines that a note describes, so a value can occasionally be off by several times what they show, above all where many bands cross near an edge, as in a supercell."}, "notes": ["Each mass is that of one parabolic band with as many electrons and the same conductivity or Seebeck coefficient.", "The values without an axis are for grains of all orientations side by side.", "While one sign of carrier conducts, the coefficient depends on how the relaxation time changes with energy, and not on its length. The second set of values has scattering in proportion to the density of states, which in doped crystals missed measurements by more, nearly always falling short, and sometimes had the wrong sign.", "The highest power factor is sought among the dopings of 10¹⁷ to 10²¹ per cm³ that give the coefficient the carriers' own sign, and leave the Fermi level within 0.5 eV of the gap.", "Doping only moves the Fermi level in the static crystal's bands, which is crude at 10²¹ per cm³. Phonon drag and polarons are left out, and whether the crystal can be so doped or so heated isn't calculated.", "The remaining notes are on the crystal's structure and ground state.", "The gap in r²SCAN is typically 20 to 30% too narrow, by our tests."], "structure": {"cell": {"a": 3.731, "c": 9.195}, "sites": [["Ba", "1a", 0, 0, 0], ["Sr", "2d", "1/3", "2/3", 0.3404], ["O", "1b", 0, 0, 0.5], ["O", "2d", "1/3", "2/3", 0.8189]], "relaxed_in": "r²SCAN", "starting_structure": "a calculated one from the Open Quantum Materials Database"}, "values": {"net_doping_per_cm3": [1e+18, 1e+19, 1e+20, 1e+21], "seebeck_coefficient_microvolt_per_K": {"300 K": [-523, -327, -146, -38], "600 K": [-614, -416, -224, -73], "900 K": [-666, -468, -273, -103]}, "seebeck_coefficient_with_scattering_by_density_of_states_microvolt_per_K": {"300 K": [-478, -283, -110, -20], "600 K": [-567, -369, -181, -42], "900 K": [-617, -419, -226, -67]}, "seebeck_coefficient_by_axis_microvolt_per_K": {"a": {"300 K": [-524, -327, -147, -40], "600 K": [-616, -418, -227, -79], "900 K": [-671, -473, -278, -111]}, "c": {"300 K": [-522, -325, -144, -30], "600 K": [-607, -410, -217, -55], "900 K": [-651, -453, -257, -75]}}, "conductivity_over_relaxation_time_1e18_per_ohm_m_s": {"300 K": [0.051, 0.51, 5.1, 47], "600 K": [0.05, 0.5, 5.0, 46], "900 K": [0.049, 0.49, 4.8, 45]}, "conductivity_over_relaxation_time_by_axis_1e18_per_ohm_m_s": {"a": {"300 K": [0.056, 0.56, 5.5, 54], "600 K": [0.055, 0.55, 5.5, 53], "900 K": [0.054, 0.54, 5.4, 52]}, "c": {"300 K": [0.043, 0.43, 4.2, 35], "600 K": [0.041, 0.41, 4.0, 33], "900 K": [0.038, 0.38, 3.7, 30]}}, "fermi_level_above_the_conduction_band_bottom_eV": {"300 K": [-0.09, -0.03, 0.05, 0.27], "600 K": [-0.24, -0.12, 0.02, 0.27], "900 K": [-0.41, -0.23, -0.04, 0.25]}, "conductivity_mass_in_electron_masses": {"300 K": [0.55, 0.55, 0.56, 0.59], "600 K": [0.56, 0.56, 0.57, 0.61], "900 K": [0.58, 0.58, 0.58, 0.63]}, "seebeck_mass_in_electron_masses": {"300 K": [1.3, 1.3, 1.3, 1.3], "600 K": [1.3, 1.3, 1.3, 1.3], "900 K": [1.3, 1.3, 1.3, 1.2]}, "highest_power_factor_over_relaxation_time_1e10_W_per_m_K2_s": {"300 K": 11, "600 K": 30, "900 K": 51}, "doping_at_that_power_factor_per_cm3": {"300 K": 1e+20, "600 K": 3e+20, "900 K": 5e+20}, "seebeck_coefficient_at_that_power_factor_microvolt_per_K": {"300 K": -131, "600 K": -137, "900 K": -145}, "gap_of_these_bands_eV": 4.1}, "ground_state": {"method": "r²SCAN", "program": "dft", "energy_above_hull_meV_per_atom": 20, "magnetic_order": "none"}, "notes_on_the_results": {"notes": ["The bands are r²SCAN's, corrected by a fit to HSE06's own levels at 58 k-points. Near the edges the fit misses a point that is left out of it by about 3 meV, on average.", "The bands have a gap of 4.10 eV, against a gap of 3.14 eV in r²SCAN with spin–orbit coupling.", "Within 0.3 eV of their bottom, the conduction bands have minima at M (3 valleys). Valleys with a barrier of under 15 meV between them count as one. Where two bands cross, the interpolation can make the crossing look like a valley.", "The sums count the calculated bands' states within 1.2 eV of the band edges, with BoltzTraP2's limit on the Fermi function's argument (fd._FD_XMAX) set to 60. For the second set, our script finds the mean squared velocity at each energy in bins of 0.005 meV, on up to eight randomly shifted k-meshes.", "BoltzTraP2 interpolated the bands from 600 k-points that symmetry leaves distinct, and misses further points near the edges by about 1 meV. The crystal's lattice planes lie up to 9.2 Å apart, so each k-point near a band edge was put on a line of 16 across the zone, at right angles to those planes. As a check, the sums were repeated with lines of half as many, and with a Fourier series that is smoother from one line to the next, each time with other random shifts. That changes the given tables of Seebeck coefficients and conductivities by 1% or less, with a coefficient's size taken as at least 86 μV/K and at most 500."]}, "run_times": {"this_property": ["r²SCAN+SOC single point with band energies, 4 runs (6 atoms, 72 k-points): from 9 s (bands at 50 k-points) to 14 s (bands at 125 k-points) on 16 vCPUs, summing to 48 s.", "r²SCAN+SOC single point with band energies, 3 runs (6 atoms, 72 k-points): from 17 s (bands at 10 k-points) to 29 s (bands at 34 k-points) on 4 vCPUs (AMD EPYC), summing to 66 s.", "Gaussian-process model of a hybrid's correction to the bands, 3 runs: 1 to 2 s each on 4 vCPUs (AMD EPYC), summing to 4 s.", "HSE06+SOC single point with band energies, 2 runs (6 atoms, 50 k-points, light settings): 37 s (bands at 20 k-points) and 38 s (bands at 28 k-points) on 16 vCPUs (AMD EPYC).", "BoltzTraP2, band interpolation and Boltzmann transport, 3 runs (6 atoms, 9 bands): from 20 s to 29 s (both of those: 600 irreducible k-points) on 4 vCPUs (AMD EPYC), summing to 72 s.", "BoltzTraP2, band interpolation and search for valleys (6 atoms, 9 bands, 199 irreducible k-points): 5 s on 4 vCPUs (AMD EPYC).", "Together these used 43 vCPU-minutes."]}}